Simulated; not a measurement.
{"formula": "BiCuSCl2", "space_group": "Cmcm", "property": "band gap under pressure", "method": {"name": "r²SCAN, from cells of slightly less and more volume with the shape and atoms relaxed, at 0 K", "program": "dft", "known_error": "In our tests of r²SCAN on nine mostly stiff crystals without moments, the gap's dE/d ln V was on average 1.0 eV from the measured one and its dE/dP 7 meV per GPa, though a soft crystal's error per GPa can be many times that."}, "notes": ["The remaining notes are on the crystal's structure and ground state.", "r²SCAN binds monovalent Cu in halides too weakly against divalent Cu and the metal, by 0.3 to 0.5 eV for each Cu atom in our tests against measurement. So it makes the real CuCl, CuBr and CuI unstable, and halides with less Cu too stable.", "The ground state's two gaps alone don't show whether spin–orbit coupling has inverted the bands.", "r²SCAN puts Cu's and Ag's filled d levels too high, so such a compound's gap is typically 1 to 2 eV too narrow, and can close.", "With spin–orbit coupling a gap in r²SCAN is usually too narrow, unless the bands are inverted, so it needn't be nearer the real one than the gap without."], "caution": "Some of these results are doubtful; see the notes after them.", "structure": {"cell": {"a": 4.04, "b": 12.805, "c": 8.482}, "sites": [["Bi", "4c", 0, 0.2971, 0.25], ["Cu", "4a", 0, 0, 0], ["S", "4c", 0, 0.9365, 0.25], ["Cl", "8f", 0, 0.3527, 0.5623]], "relaxed_in": "r²SCAN", "starting_structure": "a measured one from the Crystallography Open Database"}, "values": {"gap_slope_with_pressure_meV_per_GPa": 25.1, "gap_slope_with_log_volume_eV": -1.04, "least_direct_gap_slope_with_log_volume_eV": -1.04, "hydrostatic_bulk_modulus_GPa": 41.3}, "ground_state": {"method": "r²SCAN", "program": "dft", "energy_above_hull_meV_per_atom": 31, "band_gap_eV": 0.77, "band_gap_with_spin_orbit_eV": 0.45, "magnetic_order": "none"}, "notes_on_the_results": {"notes": ["With 2% less and more volume (steps of 0.02 in ln V), and the shape and atoms relaxed, the pressure changes by +0.87 and −0.78 GPa, which is a bulk modulus of 41.3 GPa. Each 1% of volume changes a by 0.26%, b by 0.70% and c by 0.05%.", "The r²SCAN gap changes by +20 meV when squeezed and by −21 meV when stretched, so dE/d ln V is −1.04 eV and dE/dP is 25.1 meV per GPa.", "The gap stays direct, so the least direct gap has nearly the same slope.", "Spin–orbit coupling may invert the bands, and these values, which leave it out, could then be far off."]}, "run_times": {"this_property": ["r²SCAN relaxation in a fixed cell, 6 runs (10 atoms, 162 k-points): from 7 s (1 step) to 17 s (4 steps) on 16 vCPUs (AMD EPYC), summing to 80 s.", "r²SCAN single point with band energies, 3 runs (10 atoms, 120 k-points, bands at 30 k-points): 11 to 12 s each on 4 vCPUs (AMD EPYC), summing to 35 s.", "Together these used 24 vCPU-minutes."]}}